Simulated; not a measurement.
{"formula": "MgSiN2", "space_group": "Pna2_1", "property": "core-level binding energy in X-ray photoemission", "of": {"line": "N 1s"}, "method": {"name": "HSE06 without the valence electrons' spin–orbit coupling, with a core electron taken out of one atom in a supercell of 64 atoms, and the valence electrons relaxed (ΔSCF)", "program": "dft", "known_error": "In our tests without moments, this calculation in HSE06 missed 25 measured lines of B to Ti by 0.45 eV on average, mostly on the low side."}, "notes": ["The hole leaves the supercell charged. The DFT code adds 0.58 eV for its periodic images, with the electrons' permittivity of 4.0 to 4.1 that it gives in r²SCAN.", "Counted from the valence band's top, an energy tells as much of that top as of the atom's charge, and a spectrum that is counted from the Fermi level would lie higher.", "The sites of N are numbered as the structure lists them, and a value without a site is the mean over its atoms.", "The energies are the calculation's own, with no measured line to set their scale. In the supercell, the DFT code's search for a lower state of the electrons was off. Satellites, vibrations and surfaces are left out.", "The remaining notes are on the crystal's structure and ground state.", "The gap in r²SCAN is typically 20 to 30% too narrow, by our tests."], "caution": "The crystal's structure or ground state is in some doubt; see the notes after the results.", "structure": {"cell": {"a": 5.272, "b": 6.453, "c": 4.985}, "sites": [["Mg", "4a", 0.0846, 0.1228, 0], ["Si", "4a", 0.0701, 0.6254, 0.0124], ["N", "4a", 0.0484, 0.5953, 0.3594], ["N", "4a", 0.1094, 0.1557, 0.4229]], "relaxed_in": "r²SCAN", "starting_structure": "a calculated one from the Materials Project"}, "values": {"binding_energy_from_the_valence_band_top_eV": 394.17, "binding_energy_from_the_valence_band_top_by_site_eV": {"N1": 394.11, "N2": 394.24}, "counted_from": "the valence band's top"}, "ground_state": {"method": "r²SCAN", "program": "dft", "energy_above_hull_meV_per_atom": 0, "magnetic_order": "none"}, "notes_on_the_results": {"notes": ["The same calculation in plain r²SCAN gives a mean of 395.25 eV. Part of that difference is the core's own, and alike in all of the element's crystals.", "The remaining notes are on the crystal's structure and ground state.", "Learned potentials relaxed some other structures of this formula and put them higher, and DFT didn't calculate them, so one may still be lower."]}, "run_times": {"this_property": ["HSE06 single point (16 atoms, 32 k-points): 19 s on 16 vCPUs (AMD EPYC).", "r²SCAN DFPT permittivity and Born charges with their ground state (16 atoms, 72 k-points, further k-points of its own for the field's response): 10 s on 16 vCPUs (AMD EPYC).", "pydefect, image-charge correction: 1 s on 4 vCPUs (AMD EPYC).", "HSE06 ΔSCF core-level binding energy from a ground state and a spin-polarised core-hole run, 2 runs (64 atoms, 8 k-points): 18 min each on 16 vCPUs (AMD EPYC).", "r²SCAN single point (16 atoms, 32 k-points): 5 s on 4 vCPUs (AMD EPYC).", "r²SCAN ΔSCF core-level binding energy from a ground state and a spin-polarised core-hole run, 2 runs (64 atoms, 8 k-points): 39 to 49 s each on 16 vCPUs (AMD EPYC).", "Together these used 10 vCPU-hours."]}}